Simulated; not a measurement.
{"material": "amorphous Sc₀.₈Ba₀.₂O₁.₄ on InSb", "family": "amorphous insulators on silicon, germanium and other cubic channels", "design": {"channel": "InSb", "host": "Sc", "guest": "Ba", "share": 0.2, "nitrogen": 0}, "what": "one periodic stack of amorphous Sc₀.₈Ba₀.₂O₁.₄ and InSb(001), with two interfaces", "formula": "Ba15In48Sc60O117Sb40", "method": "A stack is periodic, with two abrupt interfaces on InSb(001), and has no native oxide, interlayer, hydrogen or fixed charge. Both of the channel's faces end in In. The insulator has just enough extra anions to take the electrons of the faces' cut bonds. The insulator was melted and quenched between the faces by the learned potential PET-MAD, with every mass set to 25 u, under restraints that keep the channel whole, its back bonds free of anions, the anions apart and the film unpolarised. Then r²SCAN relaxed it for up to about eight steps at one k-point, with the channel's inner planes held, and lined up the two sides by the potentials at their atoms. The insulator's edges are medians over 6 cells of the glass alone, which PET-MAD quenched and r²SCAN relaxed. They are from PBE0 with 1/ε∞ of exact exchange, in one snapshot of PET-MAD's zero-point and 300 K vibrations. The channel's edges are HSE06's at r²SCAN's lattice, with the valence edge raised as spin–orbit coupling raises r²SCAN's. The code is our DFT code, but for the channel's lattice and spin–orbit shift and the glass's ε∞, which are VASP's.", "check_against_measurements": {"summary": "This method failed its check, against internal photoemission from one group on 12 channels and photoemission from seven groups on silicon. Between channels, a change in the insulator's conduction edge over the channel's valence edge was 0.68 eV off (root mean square), where 0.5 was allowed and predicting no change gives 0.70. A change of insulator was 0.69 eV off for electrons, against 0.64, and 0.87 for holes, against 0.92. Without silica, both were about twice as far off as predicting no change. Against internal photoemission, the conduction edges of insulators other than silica lay 0.5 eV too low on silicon, on average, and 0.5 eV too high on germanium. Barriers for holes were 0.7 eV too high on average, and Al₂O₃'s and HfO₂'s on silicon 0.9 to 2.3 eV too high. Nine of the alloy channels weren't compared, SiGe among them. The channel's gap, which the barrier for electrons subtracts, is unchecked, as are the density, the permittivity and the bonds.", "properties": {}}, "caveats": ["The potential feels no long-range field, and it sets where the ions near the interface end up, and so the interface's dipole. Melting eight pairs again in r²SCAN moved their mean barriers by up to 0.7 eV, and the standard errors leave that out.", "A stack has a gap if r²SCAN gives it over 0.3 eV at its one k-point. The others are averaged in, and the mean is unsound if they are the majority.", "By our own rule, a cell is partly crystallised if its cations' strongest Bragg peak is over half a perfect crystal's. Glassy ones have 0.15 to 0.4 of it, and some lie between.", "The hybrid's gaps of these glasses can miss those of real films by about 2 eV either way. Silica's is 9.9 eV against a measured 8.9 (Afanas'ev and Stesmans, 2000)."], "caution": "Some of these results are doubtful; see the notes after them.", "this_stack": {"electron_barrier_ev": 3.136, "hole_barrier_ev": 2.452, "r2scan_gap_at_one_k_point_ev": 0.979}, "mean_of_all_stacks": {"electron_barrier_ev": 3.258, "hole_barrier_ev": 2.333, "percent_with_a_gap": 80.0}, "partly_crystallised": false, "strongest_bragg_peak_of_the_cations": 0.166, "mean_atom_of_the_channel_faces": {"bonds_to_insulator_anions": 2.312, "bonds_to_insulator_cations": 0.5, "bonds_along_the_face": 0.0, "share_with_under_four_bonds": 0.062}, "largest_force_left_ev_angstrom": 0.259, "quench_ps": 13.8, "structure_from_learned_potential": {"lattice_angstrom": [[13.113, 0.0, 0.0], [0.0, 13.113, 0.0], [0.0, 0.0, 40.733]], "sites_fractional": [["In", 0.0135, 0.0346, 0.4183], ["In", 0.2254, 0.2351, 0.4089], ["In", 0.0148, 0.4739, 0.4026], ["In", 0.2748, 0.7806, 0.4039], ["In", 0.4838, 0.9792, 0.3963], ["In", 0.7377, 0.2321, 0.4073], ["In", 0.4964, 0.5079, 0.3946], ["In", 0.7272, 0.7044, 0.3837], ["Sb", 0.1287, 0.3553, 0.3602], ["Sb", 0.3665, 0.1286, 0.3652], ["Sb", 0.1192, 0.8888, 0.3699], ["Sb", 0.3632, 0.6327, 0.3603], ["Sb", 0.6218, 0.3613, 0.3642], ["Sb", 0.8787, 0.1204, 0.3675], ["Sb", 0.6246, 0.8722, 0.3575], ["Sb", 0.8981, 0.6088, 0.3586], ["In", 0.9905, 0.2398, 0.3215], ["In", 0.2451, 0.9963, 0.324], ["In", 0.0104, 0.7597, 0.3232], ["In", 0.2477, 0.4982, 0.3214], ["In", 0.4953, 0.2443, 0.3224], ["In", 0.7557, 0.0037, 0.3221], ["In", 0.4946, 0.7467, 0.32], ["In", 0.7489, 0.4933, 0.3226], ["Sb", 0.125, 0.125, 0.2817], ["Sb", 0.375, 0.375, 0.2817], ["Sb", 0.125, 0.625, 0.2817], ["Sb", 0.375, 0.875, 0.2817], ["Sb", 0.625, 0.125, 0.2817], ["Sb", 0.875, 0.375, 0.2817], ["Sb", 0.625, 0.625, 0.2817], ["Sb", 0.875, 0.875, 0.2817], ["In", 0.0, 0.0, 0.2414], ["In", 0.25, 0.25, 0.2414], ["In", 0.0, 0.5, 0.2414], ["In", 0.25, 0.75, 0.2414], ["In", 0.5, 0.0, 0.2414], ["In", 0.75, 0.25, 0.2414], ["In", 0.5, 0.5, 0.2414], ["In", 0.75, 0.75, 0.2414], ["Sb", 0.125, 0.375, 0.2012], ["Sb", 0.375, 0.125, 0.2012], ["Sb", 0.125, 0.875, 0.2012], ["Sb", 0.375, 0.625, 0.2012], ["Sb", 0.625, 0.375, 0.2012], ["Sb", 0.875, 0.125, 0.2012], ["Sb", 0.625, 0.875, 0.2012], ["Sb", 0.875, 0.625, 0.2012], ["In", 0.0, 0.25, 0.161], ["In", 0.25, 0.0, 0.161], ["In", 0.0, 0.75, 0.161], ["In", 0.25, 0.5, 0.161], ["In", 0.5, 0.25, 0.161], ["In", 0.75, 0.0, 0.161], ["In", 0.5, 0.75, 0.161], ["In", 0.75, 0.5, 0.161], ["Sb", 0.125, 0.125, 0.1207], ["Sb", 0.375, 0.375, 0.1207], ["Sb", 0.125, 0.625, 0.1207], ["Sb", 0.375, 0.875, 0.1207], ["Sb", 0.625, 0.125, 0.1207], ["Sb", 0.875, 0.375, 0.1207], ["Sb", 0.625, 0.625, 0.1207], ["Sb", 0.875, 0.875, 0.1207], ["In", 0.002, 0.9953, 0.0794], ["In", 0.2534, 0.2504, 0.079], ["In", 0.0103, 0.4888, 0.0793], ["In", 0.2383, 0.7633, 0.0795], ["In", 0.498, 0.0019, 0.0795], ["In", 0.7534, 0.2448, 0.0799], ["In", 0.4921, 0.5028, 0.0817], ["In", 0.7589, 0.7427, 0.0806], ["Sb", 0.1573, 0.3943, 0.0374], ["Sb", 0.3739, 0.1219, 0.0361], ["Sb", 0.1009, 0.8588, 0.0335], ["Sb", 0.383, 0.6449, 0.0409], ["Sb", 0.604, 0.3634, 0.0436], ["Sb", 0.8763, 0.1185, 0.0385], ["Sb", 0.6411, 0.8794, 0.0428], ["Sb", 0.877, 0.6114, 0.04], ["In", 0.036, 0.2422, 0.0119], ["In", 0.2111, 0.0156, 0.0022], ["In", 0.9789, 0.7033, 0.9838], ["In", 0.2374, 0.6111, 0.9934], ["In", 0.5146, 0.2406, 0.9945], ["In", 0.7946, 0.9475, 0.9977], ["In", 0.5292, 0.7501, 0.0013], ["In", 0.7068, 0.5091, 0.008], ["Sc", 0.4033, 0.3903, 0.6176], ["O", 0.1442, 0.1221, 0.4337], ["O", 0.7702, 0.3664, 0.5997], ["O", 0.2627, 0.7244, 0.4518], ["O", 0.2291, 0.1082, 0.5218], ["Sc", 0.5132, 0.1931, 0.5962], ["Sc", 0.558, 0.9072, 0.9271], ["O", 0.9147, 0.2244, 0.5565], ["O", 0.8512, 0.0852, 0.8367], ["Sc", 0.0202, 0.5626, 0.4711], ["O", 0.0272, 0.1315, 0.613], ["Sc", 0.176, 0.3869, 0.4774], ["O", 0.8641, 0.1889, 0.6553], ["O", 0.8024, 0.3063, 0.4484], ["Sc", 0.6433, 0.0225, 0.4747], ["Sc", 0.7053, 0.0821, 0.9389], ["O", 0.8676, 0.023, 0.9548], ["O", 0.2896, 0.9402, 0.5549], ["Sc", 0.4002, 0.0149, 0.8695], ["O", 0.0944, 0.2662, 0.4951], ["Sc", 0.2224, 0.9397, 0.7938], ["O", 0.6761, 0.0984, 0.7066], ["Ba", 0.1539, 0.5517, 0.5558], ["O", 0.9119, 0.5045, 0.4408], ["Sc", 0.1485, 0.8041, 0.4794], ["O", 0.9266, 0.9271, 0.8861], ["O", 0.7471, 0.8005, 0.6917], ["O", 0.4181, 0.4947, 0.4384], ["Ba", 0.6602, 0.1396, 0.8526], ["Sc", 0.1478, 0.9446, 0.5347], ["O", 0.6122, 0.2797, 0.8957], ["O", 0.3956, 0.8693, 0.4197], ["Sc", 0.8967, 0.0592, 0.6372], ["Sc", 0.3737, 0.6217, 0.466], ["O", 0.6874, 0.9329, 0.9554], ["Ba", 0.9536, 0.3158, 0.6177], ["O", 0.3515, 0.6496, 0.5116], ["Ba", 0.0426, 0.7813, 0.6118], ["O", 0.8433, 0.0286, 0.5849], ["Sc", 0.1103, 0.1154, 0.486], ["O", 0.6949, 0.5332, 0.4789], ["Sc", 0.5093, 0.9536, 0.5435], ["O", 0.4045, 0.7203, 0.6363], ["O", 0.4077, 0.9454, 0.6467], ["Ba", 0.3695, 0.1098, 0.4737], ["Ba", 0.082, 0.9446, 0.9271], ["Sc", 0.8215, 0.8917, 0.922], ["O", 0.0657, 0.4651, 0.5057], ["Sc", 0.9013, 0.5174, 0.5437], ["O", 0.4913, 0.494, 0.5028], ["Sc", 0.5625, 0.9564, 0.6438], ["O", 0.3796, 0.1493, 0.8925], ["O", 0.811, 0.19, 0.9203], ["O", 0.8447, 0.8096, 0.9762], ["Sc", 0.9291, 0.744, 0.5271], ["O", 0.6209, 0.8289, 0.6195], ["O", 0.5394, 0.1059, 0.637], ["O", 0.5061, 0.7625, 0.7516], ["O", 0.4787, 0.8314, 0.9606], ["O", 0.7302, 0.2059, 0.5147], ["Ba", 0.0547, 0.9682, 0.7113], ["O", 0.537, 0.5472, 0.5663], ["O", 0.0142, 0.1266, 0.9082], ["Sc", 0.8878, 0.4366, 0.9565], ["Sc", 0.4812, 0.8539, 0.4638], ["O", 0.2221, 0.873, 0.6291], ["O", 0.8721, 0.5958, 0.9559], ["O", 0.0988, 0.1241, 0.9799], ["O", 0.1014, 0.6339, 0.8836], ["O", 0.5122, 0.0395, 0.8394], ["Sc", 0.3654, 0.1105, 0.6515], ["O", 0.3245, 0.4699, 0.583], ["Sc", 0.8128, 0.4401, 0.4709], ["O", 0.8728, 0.997, 0.7238], ["Sc", 0.3314, 0.8438, 0.937], ["O", 0.5877, 0.6763, 0.6833], ["Sc", 0.9813, 0.0798, 0.569], ["Sc", 0.5021, 0.1996, 0.9191], ["O", 0.5032, 0.7013, 0.4595], ["O", 0.4142, 0.9626, 0.7491], ["O", 0.6408, 0.6417, 0.9842], ["O", 0.1012, 0.6001, 0.9702], ["O", 0.624, 0.5983, 0.4055], ["O", 0.2739, 0.0711, 0.6069], ["O", 0.1213, 0.4817, 0.4414], ["O", 0.7197, 0.1178, 0.4436], ["O", 0.964, 0.3031, 0.9686], ["Sc", 0.5416, 0.0422, 0.7239], ["O", 0.3826, 0.242, 0.6258], ["O", 0.8177, 0.7644, 0.6204], ["O", 0.6464, 0.7179, 0.5492], ["O", 0.8598, 0.3845, 0.5152], ["O", 0.0973, 0.8847, 0.8147], ["O", 0.9394, 0.6462, 0.5678], ["Sc", 0.7586, 0.6975, 0.958], ["Sc", 0.5643, 0.2375, 0.5237], ["O", 0.015, 0.7636, 0.9371], ["O", 0.8374, 0.8116, 0.4925], ["O", 0.6644, 0.6155, 0.6139], ["Ba", 0.7621, 0.1004, 0.7609], ["O", 0.0104, 0.9642, 0.6526], ["O", 0.5691, 0.1056, 0.7699], ["Sc", 0.884, 0.0771, 0.8835], ["O", 0.6312, 0.2091, 0.9588], ["O", 0.3035, 0.9925, 0.8318], ["O", 0.458, 0.8371, 0.5719], ["O", 0.9542, 0.1018, 0.4645], ["O", 0.214, 0.8169, 0.9049], ["O", 0.2611, 0.8837, 0.7083], ["Sc", 0.316, 0.6082, 0.6132], ["O", 0.5202, 0.0039, 0.4459], ["O", 0.7565, 0.7323, 0.4335], ["Sc", 0.3199, 0.1119, 0.5611], ["O", 0.5707, 0.9188, 0.6903], ["Sc", 0.7676, 0.3027, 0.5544], ["O", 0.4144, 0.2524, 0.9555], ["O", 0.43, 0.8909, 0.8992], ["O", 0.7463, 0.0071, 0.8966], ["Sc", 0.3433, 0.7839, 0.5369], ["Ba", 0.2441, 0.1859, 0.9353], ["O", 0.0055, 0.4218, 0.5664], ["Sc", 0.8193, 0.1738, 0.4758], ["O", 0.3567, 0.7136, 0.7004], ["Sc", 0.6104, 0.7942, 0.7176], ["Sc", 0.713, 0.8345, 0.5238], ["Sc", 0.9456, 0.1624, 0.9483], ["O", 0.1737, 0.6378, 0.6111], ["O", 0.5507, 0.3558, 0.6119], ["Ba", 0.2102, 0.7544, 0.8452], ["Sc", 0.759, 0.8965, 0.6003], ["Sc", 0.7757, 0.6745, 0.5807], ["O", 0.7565, 0.5349, 0.5579], ["O", 0.8256, 0.8123, 0.558], ["Sc", 0.7519, 0.9541, 0.698], ["O", 0.6619, 0.9415, 0.5585], ["O", 0.3774, 0.6647, 0.5716], ["Sc", 0.9992, 0.3257, 0.5283], ["O", 0.9054, 0.6048, 0.5031], ["O", 0.6357, 0.3759, 0.5416], ["O", 0.7588, 0.7547, 0.9135], ["O", 0.1949, 0.7838, 0.5255], ["Sc", 0.6425, 0.6461, 0.4508], ["Ba", 0.5446, 0.8948, 0.7936], ["O", 0.6211, 0.8737, 0.4862], ["O", 0.1564, 0.9554, 0.4801], ["Sc", 0.1391, 0.0223, 0.628], ["O", 0.0204, 0.8543, 0.5156], ["Sc", 0.3983, 0.5329, 0.5415], ["O", 0.4193, 0.1111, 0.7006], ["O", 0.4534, 0.042, 0.5787], ["O", 0.2809, 0.7064, 0.955], ["O", 0.2245, 0.0691, 0.6729], ["O", 0.3911, 0.5108, 0.6475], ["Sc", 0.8944, 0.771, 0.4497], ["Sc", 0.4478, 0.6315, 0.6738], ["Sc", 0.7232, 0.3175, 0.927], ["O", 0.0819, 0.9626, 0.5803], ["Sc", 0.298, 0.0283, 0.7175], ["O", 0.6546, 0.1856, 0.573], ["Sc", 0.3626, 0.806, 0.7416], ["O", 0.9445, 0.9088, 0.4427], ["Sc", 0.3171, 0.8274, 0.6652], ["Ba", 0.9224, 0.9111, 0.8226], ["O", 0.0338, 0.7114, 0.4613], ["Sc", 0.6488, 0.4631, 0.5937], ["O", 0.8425, 0.4166, 0.9125], ["Sc", 0.4113, 0.3886, 0.4746], ["O", 0.2131, 0.0485, 0.7584], ["O", 0.4182, 0.8865, 0.5057], ["Sc", 0.5335, 0.7054, 0.5853], ["O", 0.7474, 0.4075, 0.97], ["Sc", 0.1456, 0.6915, 0.9256], ["Sc", 0.3455, 0.9255, 0.5998], ["O", 0.2864, 0.2965, 0.4519], ["Sc", 0.7293, 0.0772, 0.5472], ["O", 0.2937, 0.4445, 0.5026], ["O", 0.4913, 0.2641, 0.4827], ["Sc", 0.6956, 0.7292, 0.6507], ["O", 0.5681, 0.0754, 0.5144], ["O", 0.0217, 0.0532, 0.5223], ["O", 0.2653, 0.973, 0.9553], ["O", 0.5584, 0.0564, 0.9202], ["Ba", 0.3984, 0.1283, 0.7916], ["Sc", 0.6253, 0.519, 0.5247], ["O", 0.7537, 0.9808, 0.6447], ["Ba", 0.6822, 0.2235, 0.6574], ["O", 0.7879, 0.0168, 0.503], ["Sc", 0.9303, 0.9607, 0.4913], ["Ba", 0.9151, 0.615, 0.8936], ["O", 0.4353, 0.2217, 0.5529], ["O", 0.2892, 0.806, 0.7846], ["O", 0.6696, 0.9185, 0.7464]]}, "structure_after_r2scan": {"lattice_angstrom": [[13.113, 0.0, 0.0], [0.0, 13.113, 0.0], [0.0, 0.0, 40.733]], "sites_fractional": [["In", 0.0499, 0.0206, 0.4282], ["In", 0.237, 0.2481, 0.411], ["In", 0.0086, 0.486, 0.4047], ["In", 0.2855, 0.7843, 0.4058], ["In", 0.4895, 0.984, 0.3987], ["In", 0.7567, 0.2341, 0.409], ["In", 0.5057, 0.51, 0.3938], ["In", 0.7319, 0.7176, 0.388], ["Sb", 0.1243, 0.3601, 0.3631], ["Sb", 0.3723, 0.1338, 0.3664], ["Sb", 0.1283, 0.8905, 0.3715], ["Sb", 0.3656, 0.6324, 0.3613], ["Sb", 0.6299, 0.3594, 0.3655], ["Sb", 0.8924, 0.1149, 0.3698], ["Sb", 0.6271, 0.8779, 0.3581], ["Sb", 0.8962, 0.6171, 0.3598], ["In", 0.9907, 0.2403, 0.3228], ["In", 0.2497, 0.0014, 0.325], ["In", 0.013, 0.7629, 0.3241], ["In", 0.2453, 0.497, 0.3229], ["In", 0.4998, 0.2478, 0.3229], ["In", 0.7621, 0.0111, 0.3234], ["In", 0.4977, 0.7489, 0.3209], ["In", 0.7506, 0.4954, 0.3237], ["Sb", 0.125, 0.125, 0.2817], ["Sb", 0.375, 0.375, 0.2817], ["Sb", 0.125, 0.625, 0.2817], ["Sb", 0.375, 0.875, 0.2817], ["Sb", 0.625, 0.125, 0.2817], ["Sb", 0.875, 0.375, 0.2817], ["Sb", 0.625, 0.625, 0.2817], ["Sb", 0.875, 0.875, 0.2817], ["In", 0.0, 0.0, 0.2414], ["In", 0.25, 0.25, 0.2414], ["In", 0.0, 0.5, 0.2414], ["In", 0.25, 0.75, 0.2414], ["In", 0.5, 0.0, 0.2414], ["In", 0.75, 0.25, 0.2414], ["In", 0.5, 0.5, 0.2414], ["In", 0.75, 0.75, 0.2414], ["Sb", 0.125, 0.375, 0.2012], ["Sb", 0.375, 0.125, 0.2012], ["Sb", 0.125, 0.875, 0.2012], ["Sb", 0.375, 0.625, 0.2012], ["Sb", 0.625, 0.375, 0.2012], ["Sb", 0.875, 0.125, 0.2012], ["Sb", 0.625, 0.875, 0.2012], ["Sb", 0.875, 0.625, 0.2012], ["In", 0.0, 0.25, 0.161], ["In", 0.25, 0.0, 0.161], ["In", 0.0, 0.75, 0.161], ["In", 0.25, 0.5, 0.161], ["In", 0.5, 0.25, 0.161], ["In", 0.75, 0.0, 0.161], ["In", 0.5, 0.75, 0.161], ["In", 0.75, 0.5, 0.161], ["Sb", 0.125, 0.125, 0.1207], ["Sb", 0.375, 0.375, 0.1207], ["Sb", 0.125, 0.625, 0.1207], ["Sb", 0.375, 0.875, 0.1207], ["Sb", 0.625, 0.125, 0.1207], ["Sb", 0.875, 0.375, 0.1207], ["Sb", 0.625, 0.625, 0.1207], ["Sb", 0.875, 0.875, 0.1207], ["In", 0.9986, 0.9984, 0.0788], ["In", 0.2508, 0.2537, 0.0781], ["In", 0.0047, 0.4942, 0.0785], ["In", 0.2385, 0.7638, 0.0789], ["In", 0.4954, 0.004, 0.079], ["In", 0.7508, 0.2475, 0.0794], ["In", 0.4905, 0.5042, 0.0812], ["In", 0.7533, 0.7487, 0.0798], ["Sb", 0.1512, 0.3985, 0.0362], ["Sb", 0.3706, 0.1235, 0.0349], ["Sb", 0.1001, 0.8625, 0.0333], ["Sb", 0.3778, 0.6444, 0.0388], ["Sb", 0.6048, 0.3694, 0.042], ["Sb", 0.8736, 0.1225, 0.037], ["Sb", 0.6362, 0.8847, 0.0406], ["Sb", 0.873, 0.6193, 0.0383], ["In", 0.0282, 0.2492, 0.008], ["In", 0.2037, 0.0226, 0.9998], ["In", 0.9708, 0.7136, 0.9813], ["In", 0.2291, 0.6177, 0.991], ["In", 0.5072, 0.2482, 0.9936], ["In", 0.7858, 0.9593, 0.9939], ["In", 0.5204, 0.756, 0.9997], ["In", 0.7025, 0.5202, 0.006], ["Sc", 0.4154, 0.4065, 0.62], ["O", 0.1666, 0.1369, 0.4388], ["O", 0.7887, 0.3813, 0.6036], ["O", 0.2651, 0.7288, 0.4533], ["O", 0.2441, 0.1055, 0.5239], ["Sc", 0.5286, 0.2158, 0.5974], ["Sc", 0.5415, 0.9226, 0.9271], ["O", 0.9345, 0.2429, 0.5592], ["O", 0.8382, 0.1022, 0.8311], ["Sc", 0.0242, 0.5755, 0.4737], ["O", 0.038, 0.1441, 0.6158], ["Sc", 0.1883, 0.4089, 0.4767], ["O", 0.8798, 0.203, 0.6593], ["O", 0.8155, 0.3136, 0.45], ["Sc", 0.6549, 0.0332, 0.4777], ["Sc", 0.6938, 0.0954, 0.9352], ["O", 0.8557, 0.0359, 0.9509], ["O", 0.2765, 0.9149, 0.5607], ["Sc", 0.388, 0.033, 0.87], ["O", 0.1169, 0.283, 0.4992], ["Sc", 0.2189, 0.9621, 0.7933], ["O", 0.6864, 0.1136, 0.7091], ["Ba", 0.1596, 0.5845, 0.558], ["O", 0.9117, 0.5164, 0.4451], ["Sc", 0.1462, 0.8093, 0.4787], ["O", 0.9126, 0.9384, 0.8809], ["O", 0.7558, 0.8173, 0.6972], ["O", 0.4679, 0.5145, 0.4434], ["Ba", 0.648, 0.1641, 0.8485], ["Sc", 0.1464, 0.9516, 0.5403], ["O", 0.5998, 0.2969, 0.894], ["O", 0.3953, 0.883, 0.4232], ["Sc", 0.9076, 0.0736, 0.6405], ["Sc", 0.3755, 0.6287, 0.4695], ["O", 0.678, 0.9448, 0.9518], ["Ba", 0.9756, 0.3307, 0.6219], ["O", 0.4057, 0.6714, 0.5132], ["Ba", 0.0481, 0.7959, 0.6198], ["O", 0.85, 0.0472, 0.5884], ["Sc", 0.1206, 0.1332, 0.4901], ["O", 0.6953, 0.5368, 0.4827], ["Sc", 0.5211, 0.965, 0.5413], ["O", 0.4227, 0.7325, 0.6366], ["O", 0.4211, 0.9613, 0.6465], ["Ba", 0.3844, 0.1209, 0.4756], ["Ba", 0.0714, 0.958, 0.9227], ["Sc", 0.8088, 0.9062, 0.917], ["O", 0.0848, 0.4815, 0.5074], ["Sc", 0.9091, 0.5342, 0.5487], ["O", 0.5008, 0.4748, 0.5134], ["Sc", 0.5774, 0.9729, 0.6482], ["O", 0.3668, 0.1677, 0.8929], ["O", 0.7981, 0.2044, 0.9165], ["O", 0.837, 0.8209, 0.9741], ["Sc", 0.9358, 0.7605, 0.5331], ["O", 0.6288, 0.8423, 0.6241], ["O", 0.5468, 0.1196, 0.636], ["O", 0.5127, 0.7844, 0.7566], ["O", 0.4666, 0.8399, 0.9599], ["O", 0.7448, 0.2254, 0.5173], ["Ba", 0.0656, 0.9924, 0.7157], ["O", 0.5465, 0.569, 0.5719], ["O", 0.9997, 0.1384, 0.9039], ["Sc", 0.881, 0.4499, 0.9535], ["Sc", 0.4865, 0.8639, 0.4675], ["O", 0.2316, 0.8906, 0.6329], ["O", 0.8635, 0.6088, 0.9532], ["O", 0.0962, 0.1323, 0.9778], ["O", 0.0902, 0.6465, 0.881], ["O", 0.4991, 0.0607, 0.8402], ["Sc", 0.3794, 0.1251, 0.6515], ["O", 0.3342, 0.4846, 0.5856], ["Sc", 0.815, 0.4447, 0.4743], ["O", 0.883, 0.0112, 0.7338], ["Sc", 0.3198, 0.8521, 0.935], ["O", 0.5974, 0.6915, 0.6881], ["Sc", 0.9875, 0.0964, 0.5721], ["Sc", 0.4912, 0.2165, 0.9182], ["O", 0.5073, 0.7163, 0.4573], ["O", 0.4226, 0.9854, 0.7521], ["O", 0.6337, 0.6503, 0.9818], ["O", 0.0921, 0.6079, 0.9678], ["O", 0.6335, 0.6002, 0.4025], ["O", 0.2814, 0.0844, 0.6067], ["O", 0.1197, 0.4924, 0.4414], ["O", 0.7298, 0.1271, 0.4464], ["O", 0.9574, 0.3137, 0.9652], ["Sc", 0.552, 0.06, 0.7276], ["O", 0.3904, 0.2564, 0.6242], ["O", 0.8278, 0.7844, 0.6261], ["O", 0.6584, 0.736, 0.558], ["O", 0.8747, 0.4034, 0.5184], ["O", 0.0869, 0.9049, 0.8085], ["O", 0.9479, 0.6632, 0.5734], ["Sc", 0.7502, 0.7107, 0.9554], ["Sc", 0.5783, 0.261, 0.5247], ["O", 0.0087, 0.776, 0.9352], ["O", 0.8419, 0.8256, 0.4984], ["O", 0.6881, 0.6224, 0.6215], ["Ba", 0.7713, 0.1439, 0.7623], ["O", 0.021, 0.9804, 0.6571], ["O", 0.5797, 0.129, 0.7735], ["Sc", 0.8727, 0.0871, 0.8779], ["O", 0.6223, 0.2224, 0.9568], ["O", 0.2909, 0.0156, 0.8326], ["O", 0.4693, 0.8513, 0.5715], ["O", 0.9693, 0.1131, 0.4673], ["O", 0.2048, 0.8263, 0.9023], ["O", 0.2761, 0.9055, 0.7092], ["Sc", 0.3212, 0.6208, 0.6167], ["O", 0.535, 0.0067, 0.4475], ["O", 0.7483, 0.7321, 0.4389], ["Sc", 0.3313, 0.1431, 0.5637], ["O", 0.5736, 0.9343, 0.6946], ["Sc", 0.7857, 0.3141, 0.5585], ["O", 0.4057, 0.2684, 0.9554], ["O", 0.4183, 0.9049, 0.8982], ["O", 0.7339, 0.0229, 0.8923], ["Sc", 0.3483, 0.7948, 0.5381], ["Ba", 0.233, 0.2066, 0.935], ["O", 0.0186, 0.442, 0.5692], ["Sc", 0.8319, 0.1814, 0.4787], ["O", 0.3713, 0.7341, 0.702], ["Sc", 0.616, 0.8114, 0.7214], ["Sc", 0.7194, 0.8455, 0.5304], ["Sc", 0.9292, 0.1768, 0.9431], ["O", 0.1783, 0.6472, 0.6169], ["O", 0.5634, 0.3693, 0.615], ["Ba", 0.1939, 0.7702, 0.8422], ["Sc", 0.7668, 0.9138, 0.6046], ["Sc", 0.7854, 0.6902, 0.587], ["O", 0.7648, 0.5535, 0.562], ["O", 0.835, 0.8304, 0.5638], ["Sc", 0.7638, 0.97, 0.7054], ["O", 0.6703, 0.9584, 0.5627], ["O", 0.3671, 0.6811, 0.574], ["Sc", 0.0163, 0.348, 0.5309], ["O", 0.9217, 0.6236, 0.5086], ["O", 0.6551, 0.3907, 0.5476], ["O", 0.7522, 0.766, 0.9106], ["O", 0.2033, 0.7729, 0.5214], ["Sc", 0.6303, 0.6342, 0.4501], ["Ba", 0.5562, 0.9183, 0.7974], ["O", 0.615, 0.8936, 0.4971], ["O", 0.1299, 0.9629, 0.4726], ["Sc", 0.1509, 0.0355, 0.6311], ["O", 0.0314, 0.8633, 0.5186], ["Sc", 0.4137, 0.5522, 0.5468], ["O", 0.4338, 0.1266, 0.7007], ["O", 0.4484, 0.054, 0.5737], ["O", 0.2715, 0.7128, 0.9526], ["O", 0.238, 0.0896, 0.6735], ["O", 0.4003, 0.5245, 0.651], ["Sc", 0.8861, 0.778, 0.455], ["Sc", 0.4597, 0.6478, 0.6758], ["Sc", 0.7125, 0.3324, 0.925], ["O", 0.0815, 0.971, 0.5841], ["Sc", 0.3099, 0.0498, 0.718], ["O", 0.6705, 0.2022, 0.5762], ["Sc", 0.3709, 0.8289, 0.744], ["O", 0.9334, 0.916, 0.4453], ["Sc", 0.3325, 0.8475, 0.6666], ["Ba", 0.91, 0.9338, 0.8102], ["O", 0.0321, 0.7221, 0.4599], ["Sc", 0.6671, 0.4769, 0.5986], ["O", 0.8325, 0.4292, 0.9101], ["Sc", 0.4298, 0.4031, 0.4754], ["O", 0.2197, 0.0712, 0.7579], ["O", 0.4134, 0.9115, 0.5067], ["Sc", 0.5358, 0.7288, 0.591], ["O", 0.7412, 0.4197, 0.9678], ["Sc", 0.1366, 0.7014, 0.9231], ["Sc", 0.3564, 0.9413, 0.5996], ["O", 0.302, 0.3188, 0.4521], ["Sc", 0.7354, 0.0917, 0.5494], ["O", 0.3074, 0.4933, 0.4923], ["O", 0.5052, 0.2741, 0.483], ["Sc", 0.7074, 0.7436, 0.6557], ["O", 0.5853, 0.0953, 0.517], ["O", 0.0344, 0.0637, 0.5258], ["O", 0.2534, 0.9805, 0.9529], ["O", 0.5448, 0.0715, 0.9192], ["Ba", 0.3968, 0.1475, 0.7923], ["Sc", 0.6344, 0.5291, 0.5298], ["O", 0.7606, 0.9991, 0.6491], ["Ba", 0.6962, 0.2334, 0.6581], ["O", 0.7998, 0.0348, 0.505], ["Sc", 0.9422, 0.9713, 0.4935], ["Ba", 0.9038, 0.6312, 0.8905], ["O", 0.4503, 0.2453, 0.5544], ["O", 0.2864, 0.8286, 0.7846], ["O", 0.6768, 0.9371, 0.7494]]}, "definitions": "The barrier for holes is the channel's valence edge less the insulator's, and that for electrons is the insulator's conduction edge less the channel's. By our own rule, the glass's valence edge passes over one filled level for every 20 anions, which in oxides usually puts it 0.2 to 0.7 eV under the highest, and with nitrogen can put it further. Its conduction edge passes over up to as many empty levels that are spread over fewer than ten atoms.", "notes_on_the_results": {"caveats": ["The channel has next to no gap in this calculation, and any that the real one has would lower the barrier for electrons."]}, "run_times": ["r²SCAN and HSE06 on the channel's crystal in our DFT code (8 atoms): 59 s on 16 vCPUs (AMD EPYC).", "melt, quench and vibrations of the glass with PET-MAD, 6 runs (108 atoms): 1,109 to 1,247 s each on 4 vCPUs (Intel Xeon).", "r²SCAN relaxation of the glass in our DFT code, 6 runs (108 atoms): 198 to 375 s each on 16 vCPUs (AMD EPYC, Intel Xeon).", "levels of the glass in our DFT code, once with HSE06 and twice with dielectric-dependent PBE0, 6 runs (108 atoms): 497 to 1,147 s each on 16 vCPUs (Intel Xeon).", "melt and quench of the insulator on the channel with PET-MAD, 10 runs (280 atoms): 749 to 1,735 s each on 16 vCPUs (AMD EPYC, Intel Xeon).", "r²SCAN relaxation of the stack in our DFT code, 10 runs (280 atoms): 552 to 1,532 s each on 16 vCPUs (AMD EPYC, Intel Xeon)."]}